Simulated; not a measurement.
{"formula": "KMgFe2Cl8", "space_group": "C2/m", "property": "a calculation that gave no result", "of": {"calculation": "a sum over the Fermi surface"}, "method": {"name": "a sum over the Fermi surface, for the crystal as relaxed in r²SCAN+U+rVV10 (U = 2.5 eV on Fe)", "program": "dft"}, "notes": ["The remaining notes are on the crystal's structure and ground state.", "r²SCAN+U+rVV10 can choose the wrong magnetic order, or give one to a crystal that really has none."], "caution": "The crystal's structure or ground state is in some doubt; see the notes after the results.", "structure": {"cell": {"a": 9.974, "b": 7.11, "c": 8.897, "beta": 96.87}, "sites": [["K", "2a", 0, 0, 0], ["Mg", "2c", 0, 0, 0.5], ["Fe", "4i", 0.3853, 0, 0.7164], ["Cl", "4i", 0.2469, 0, 0.496], ["Cl", "4i", 0.3125, 0, 0.9416], ["Cl", "8j", 0.0241, 0.243, 0.7071]], "relaxed_in": "r²SCAN+U+rVV10 (U = 2.5 eV on Fe)", "starting_structure": "a calculated one from the Alexandria database"}, "ground_state": {"method": "r²SCAN+U+rVV10", "program": "dft", "energy_above_hull_meV_per_atom": 88, "magnetic_order": "ferromagnetic", "kind_of_order_is_decided_in_this_method": false}, "notes_on_the_results": {"notes": ["The sums over the Fermi surface didn't settle. Its pockets are too small for the densest k-meshes that were used.", "The remaining notes are on the crystal's structure and ground state.", "The magnetic order is undecided, since the lowest states are too close to rank with confidence.", "The ground state's Fermi level lies about 0.1 eV above a gap of about 1.2 eV, with 1 electron between them for every 12 atoms, and less than 0.1 eV below a gap of about 1.6 eV, with 1 hole between them for every 12 atoms.", "The crystal comes out as a metal with its U, which suits insulators: a U favours moments, and an order of charges or orbitals that would open a gap can be missed."]}, "run_times": {"this_calculation": ["r²SCAN+U+rVV10 single point with band energies, 27 runs (12 atoms, 300 k-points, spin-polarised): from 21 s (bands at 78 k-points) to 3.2 min (bands at 660 k-points) on 16 vCPUs, summing to 18 min.", "BoltzTraP2, band interpolation and Boltzmann transport, 4 runs (12 atoms, 2 bands): from 2 s (78 irreducible k-points) to 8 s (1,397 irreducible k-points) on 4 vCPUs (AMD EPYC), summing to 16 s.", "BoltzTraP2, band interpolation and Boltzmann transport, 2 runs (12 atoms, 2 bands): 33 s (3,961 irreducible k-points) and 5.3 min (11,374 irreducible k-points) on 32 vCPUs (AMD EPYC).", "Together these used 7.9 vCPU-hours."]}}